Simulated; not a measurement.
{"formula": "Sc2NiPt3", "space_group": "Cmmm", "property": "relaxed structure and formation energy", "method": {"name": "r²SCAN", "program": "our DFT code", "known_error": "On alloys and other crystals with few anions or none in our tests, it missed measured formation enthalpies by 0.05 eV per atom and volumes by 1.5% on average. Its competing phases and elements may have used one too. Put on one zero, their energies agreed within 0.13 meV per atom in nine of ten, but about one magnetic run in fifty ended in another state."}, "notes": ["A learned potential took the relaxation's first steps, and DFT finished it. No distortion of lower symmetry was looked for, except any that an order of spins or orbitals brings, so the crystal may be unstable against one.", "The values with spin–orbit coupling rest on a further run, with no atom moved. All the others leave it out. In our tests on six compounds, our DFT code and VASP differed by 0.01 eV per atom on average in the coupling's effect on the formation energy.", "The hull is built from a list of measured and predicted phases of these elements, in the same method. Most of those were relaxed by a learned potential and then loosely by DFT, which in a few left the potential's cell as it was.", "In our tests the cohesive energies of 22 transition metals missed by 0.4 eV per atom on average, and a compound carries its elements' errors in proportion.", "The states at the Fermi level are averaged over about 0.1 eV.", "A label such as Pt1 counts that element's sites, in the structure's order.", "The formation energy is relative to hcp Sc (ferromagnetic in r²SCAN, unlike the real metal; the moments lower it by about 40 meV per atom), ferromagnetic fcc Ni and fcc Pt.", "Our list of phases has no other structure of this formula, so none was compared."], "values": {"formation_energy_eV_per_atom": -1.08, "energy_above_hull_meV_per_atom": 0, "cohesive_energy_eV_per_atom": 6.04, "band_gap_eV": 0.0, "states_at_fermi_level_per_eV_per_atom": 0.34, "unenhanced_sommerfeld_coefficient_mJ_per_K2_per_mol_of_atoms": 0.8, "density_g_per_cm3": 13.05, "volume_Å3_per_atom": 15.56, "magnetic_order": "none", "formation_energy_with_spin_orbit_eV_per_atom": -1.058, "band_gap_with_spin_orbit_eV": 0.0, "states_at_fermi_level_with_spin_orbit_per_eV_per_atom": 0.33, "dimensions_of_bonding": 3, "is_polar": false, "nearest_neighbours_Å": {"Sc–Pt": 2.68, "Sc–Ni": 2.73}, "neighbours": {"Sc": "8 Pt (2 at 2.68, 4 at 2.76 and 2 at 2.96 Å), 2 Ni at 2.73 Å and 2 Sc at 3.11 Å [cuboctahedron]", "Ni": "4 Sc at 2.73 Å and 8 Pt (4 at 2.76 and 4 at 2.77 Å) [cuboctahedron]", "Pt1": "4 Sc at 2.68 Å, 4 Ni at 2.76 Å and 4 Pt at 2.83 Å [cuboctahedron]", "Pt2": "6 Sc (4 at 2.76 and 2 at 2.96 Å), 2 Ni at 2.77 Å and 4 Pt (2 at 2.83 and 2 at 2.91 Å) [cuboctahedron]"}, "shortest_distances_of_other_pairs_Å": {"Ni–Ni": 3.83}, "lowest_mixture_of_other_formulas": [{"formula": "ScNiPt2", "space_group": "P4/mmm", "share_of_atoms": 0.667, "formation_energy_eV_per_atom": -0.937, "structure_is_from": "OQMD"}, {"formula": "ScPt", "space_group": "Cmcm", "share_of_atoms": 0.333, "formation_energy_eV_per_atom": -1.32, "structure_is_from": "OQMD"}], "energy_above_that_mixture_meV_per_atom": -16}, "structure": {"cell": {"a": 3.975, "b": 12.278, "c": 3.825}, "sites": [["Sc", "4i", 0, 0.3472, 0], ["Ni", "2a", 0, 0, 0], ["Pt", "2c", 0.5, 0, 0.5], ["Pt", "4j", 0, 0.1636, 0.5]], "relaxed_in": "r²SCAN", "before_relaxation": {"source": "a guess, made by putting other elements into another crystal's structure, and relaxing or resizing it with learned potentials", "space_group": "Cmmm", "cell": {"a": 3.984, "b": 12.317, "c": 3.822}, "sites": [["Sc", "4i", 0, 0.3474, 0], ["Ni", "2a", 0, 0, 0], ["Pt", "2c", 0.5, 0, 0.5], ["Pt", "4j", 0, 0.1632, 0.5]]}}, "notes_on_the_results": {"notes": ["The ScPt in the mixture lies 15 meV per atom below a measured form, which is in space group Pm-3m (COD 1523662).", "The relaxed crystal is itself among the listed phases, one built by analogy with a form of Fe₂NiPt₃.", "No lower state came from starting with parallel or opposed spins."]}, "run_times": {"relaxation_and_ground_state": ["The learned potential PET-OMat, first guess at the structure, which DFT may not use (6 atoms): 9 s on 4 vCPUs (AMD EPYC).", "Our DFT code, r²SCAN single point, 10 runs: from 7 s (6 atoms, 324 k-points, light settings) to 31 s (12 atoms, 168 k-points, spin-polarised, light settings) on 4 vCPUs (AMD EPYC), summing to 2.2 min.", "Our DFT code, r²SCAN single point, 2 runs (12 atoms, spin-polarised, light settings): 12 s (192 k-points) and 16 s (168 k-points) on 16 vCPUs (AMD EPYC).", "Our DFT code, r²SCAN relaxation (6 atoms, 400 k-points, 5 steps): 15 s on 4 vCPUs (AMD EPYC).", "Our DFT code, r²SCAN relaxation (6 atoms, 972 k-points, 5 steps): 15 s on 16 vCPUs (AMD EPYC).", "Our DFT code, r²SCAN single point with band energies (6 atoms, 480 k-points, bands at 369 k-points): 15 s on 16 vCPUs (AMD EPYC).", "Our DFT code, r²SCAN single point with density of states (6 atoms, 192 k-points, 1,536-point k-mesh for the density of states): 15 s on 4 vCPUs (AMD EPYC).", "Our DFT code, r²SCAN+SOC single point with density of states (6 atoms, 192 k-points, 1,536-point k-mesh for the density of states): 22 s on 16 vCPUs (AMD EPYC).", "Together these used 33 vCPU-minutes."]}}